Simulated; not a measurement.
{"formula": "Ba5TiN4F2", "space_group": "Amm2", "property": "orbital make-up of the electronic states", "method": {"name": "r²SCAN, with Löwdin's projections of the states", "program": "our DFT code", "known_error": "In our tests on 61 crystals, our DFT code and VASP agreed within 0.05 eV on a centre and 1 point on a share nine times in ten, but another choice of orbitals often changes a share by 10 to 60% of itself, and typically moves a centre by 0.1 eV, or by 0.3 for an early metal's d and 0.7 for a metal's p."}, "notes": ["Our DFT code projects the states on free atoms' orbitals, made orthogonal by Löwdin's method, and our own script averages over energy, so counts and shares are approximate.", "A shell's centre is the mean energy of the middle 80% of its filled states, over all its element's atoms, and its marks are the means around their 10% and 90% points. Its count includes its share of the bonds, so a formally empty shell has one too.", "What a shell has below the lowest energy that is counted, as in the 2s bands of N, O and F, is left out, so its count can be short.", "Energies are from the valence-band top, and states are counted down to −12 eV, or −17 for Ba 5p. A shell may have gaps between its marks, so its centre is a mean and needn't be a level. Weight in a distant band can pull a mark far out, and the centre too.", "The shares of the highest filled and the lowest empty state are means over any states that are degenerate with them. Those within 0.3 eV can differ, since a flatter band nearby can outweigh that state.", "The rest of the states lies in shells that aren't named, such as most elements' outer s, or in no orbital, as between the atoms. At the lowest empty state it is so large that the named shells are a poor description. Most metals' empty p shells aren't projected on, so their neighbours' counts and shares take in part of that weight.", "The empty d shell of Ba is projected on for the shares, and not for the counts.", "The d shell of Ba is wide enough to take in part of the neighbours' states, so its weight in the filled states can be too high.", "These states are calculated without spin–orbit coupling, which would split Ba 5p."], "structure": {"cell": {"a": 7.783, "b": 10.2, "c": 6.37}, "sites": [["Ba", "2a", 0, 0, 0], ["Ba", "8f", 0.2824, 0.1815, 0.4902], ["Ti", "2b", 0.5, 0, 0.011], ["N", "4c", 0.2924, 0, 0.1878], ["N", "4e", 0.5, 0.1548, 0.8295], ["F", "4d", 0, 0.2187, 0.7577]], "relaxed_in": "r²SCAN", "starting_structure": "a calculated one from the Alexandria database"}, "values": {"filled_shells": {"Ba 5p": {"electrons_per_atom": 5.9, "centre_eV": -13.02, "lower_mark_eV": -14.4, "upper_mark_eV": -11.4}, "Ti 3d": {"electrons_per_atom": 2.5, "centre_eV": -1.83, "lower_mark_eV": -5.4, "upper_mark_eV": -1.4}, "N 2p": {"electrons_per_atom": 4.5, "centre_eV": -1.42, "lower_mark_eV": -2.1, "upper_mark_eV": -0.4}, "F 2p": {"electrons_per_atom": 5.7, "centre_eV": -6.33, "lower_mark_eV": -6.5, "upper_mark_eV": -6.1}}, "shares_within_0.3_eV_of_the_valence_band_top_percent": {"N 2p": 81, "Ba 5d": 12, "Ti 3d": 1, "the rest": 6}, "shares_within_0.3_eV_of_the_conduction_band_bottom_percent": {"Ba 5d": 50, "N 2p": 5, "Ti 3d": 5, "F 2p": 1, "the rest": 39}, "shares_of_the_highest_filled_state_percent": {"N 2p": 86, "Ba 5d": 8, "the rest": 5}, "shares_of_the_lowest_empty_state_percent": {"Ba 5d": 39, "N 2p": 4, "Ti 3d": 3, "the rest": 55}}, "ground_state": {"method": "r²SCAN", "program": "our DFT code", "energy_above_hull_meV_per_atom": 83, "magnetic_order": "none"}, "notes_on_the_results": {"notes": ["The highest energy at which Ba 5p holds most of the states is −12.11 eV, and the next band begins 0.25 eV above that.", "The remaining notes are on the crystal's structure and ground state.", "At its size, the gap in r²SCAN is typically 20 to 40% too narrow, by our tests, and can be under half the real one."]}, "run_times": {"this_property": ["Our DFT code, r²SCAN single point with density of states, 2 runs (12 atoms, 100 k-points, 700-point k-mesh for the density of states): 31 s each on 16 vCPUs (AMD EPYC).", "Of these, the runs added for the analysis of the shells (methods run: r²SCAN) used 8.3 vCPU-minutes.", "Of these, the runs added for the analysis of the band edges (methods run: r²SCAN) used 8.3 vCPU-minutes.", "A calculation may also rest on runs that weren't added for it."]}}